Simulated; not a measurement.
{"series": "The ions of VO2X, in the gas", "what_changes": "the ligand X", "about": "These values are gathered from the members' own records, and the series may have further members that aren't given here. A pair of members is compared in the methods that have both. The methods disagree on it if two put it in opposite orders, each by more than any stated margin, and it's otherwise too close to tell if one is within that margin. Signs are counted likewise. A percentage is null where the mean size is within the margin. Agreement between methods doesn't show that they're right.", "quantities": [{"quantity": "the vertical ionisation energy, in eV", "methods_and_checks": ["Single points in PySCF, in a triple-zeta basis with diffuse functions (quadruple zeta for CCSD(T)), on ωB97X-D3(BJ) structures, with a shared spin–orbit shift and, unless the value is vertical, zero-point energy. A member may never have been made. The check that follows covers only the members that are marked as within it. On 24 measured vertical ionisation energies of transition metals' compounds (d⁰ and d¹⁰ halides and oxides, metallocenes and two carbonyls), ωB97M-V is off by a mean of 0.22 eV (2.3%), which passes the limit of 5% that was set beforehand, as do its trends."], "members": [{"member": "VO2F (X = F)", "note": "The double hybrid lies 1.03 eV outside the other functionals' range for this value. Either side may be wrong, as where one determinant describes a species badly. In the reference determinant of CCSD(T), VO2F⁺ at the neutral's structure is a mixture of spins (⟨S²⟩ is 0.98, against 0.75 for a pure doublet), which makes CCSD(T) and B2GP-PLYP-D3(BJ) less sure.", "ωB97M-V": 11.89, "PBE0-D3(BJ)": 11.72, "r²SCAN-D4": 11.59, "B2GP-PLYP-D3(BJ)": 12.92, "CCSD(T)": 12.05}, {"member": "VO2Cl (X = Cl)", "note": "The double hybrid lies 0.96 eV outside the other functionals' range for this value. Either side may be wrong, as where one determinant describes a species badly. In the reference determinant of CCSD(T), VO2Cl⁺ at the neutral's structure is a mixture of spins (⟨S²⟩ is 0.96, against 0.75 for a pure doublet), which makes CCSD(T) and B2GP-PLYP-D3(BJ) less sure.", "ωB97M-V": 11.7, "PBE0-D3(BJ)": 11.45, "r²SCAN-D4": 11.24, "B2GP-PLYP-D3(BJ)": 12.66, "CCSD(T)": 11.86}, {"member": "VO2Br (X = Br)", "ωB97M-V": 11.15, "PBE0-D3(BJ)": 11.04, "r²SCAN-D4": 10.84, "B2GP-PLYP-D3(BJ)": 11.02, "CCSD(T)": 11.1}, {"member": "VO2(OH) (X = OH, hydroxo)", "note": "The double hybrid lies 0.90 eV outside the other functionals' range for this value. Either side may be wrong, as where one determinant describes a species badly. In the reference determinant of CCSD(T), VO2(OH)⁺ at the neutral's structure is a mixture of spins (⟨S²⟩ is 0.95, against 0.75 for a pure doublet), which makes CCSD(T) and B2GP-PLYP-D3(BJ) less sure.", "ωB97M-V": 11.28, "PBE0-D3(BJ)": 11.08, "r²SCAN-D4": 10.94, "B2GP-PLYP-D3(BJ)": 12.18, "CCSD(T)": 11.39}], "agreement": {"margin": 0.05, "all methods": {"on_each_member's_sign": {"agree": 4, "disagree": 0}, "on_each_pair's_order": {"agree": 5, "disagree": 0, "too_close_to_tell": 1}}, "PBE0-D3(BJ) against ωB97M-V": {"on_each_member's_sign": {"agree": 4, "disagree": 0}, "on_each_pair's_order": {"agree": 5, "disagree": 0, "too_close_to_tell": 1}, "mean_difference": -0.183, "mean_absolute_difference_as_percent_of_the_mean_size": 1.6, "mean_absolute_difference_in_changes_between_members_as_percent_of_their_mean_size": 17.0}, "r²SCAN-D4 against ωB97M-V": {"on_each_member's_sign": {"agree": 4, "disagree": 0}, "on_each_pair's_order": {"agree": 6, "disagree": 0}, "mean_difference": -0.353, "mean_absolute_difference_as_percent_of_the_mean_size": 3.1, "mean_absolute_difference_in_changes_between_members_as_percent_of_their_mean_size": 19.3}, "B2GP-PLYP-D3(BJ) against ωB97M-V": {"on_each_member's_sign": {"agree": 4, "disagree": 0}, "on_each_pair's_order": {"agree": 6, "disagree": 0}, "mean_difference": 0.69, "mean_absolute_difference_as_percent_of_the_mean_size": 6.6, "mean_absolute_difference_in_changes_between_members_as_percent_of_their_mean_size": 134.1}, "CCSD(T) against ωB97M-V": {"on_each_member's_sign": {"agree": 4, "disagree": 0}, "on_each_pair's_order": {"agree": 6, "disagree": 0}, "mean_difference": 0.095, "mean_absolute_difference_as_percent_of_the_mean_size": 1.0, "mean_absolute_difference_in_changes_between_members_as_percent_of_their_mean_size": 25.8}}}, {"quantity": "the adiabatic ionisation energy, in eV", "methods_and_checks": ["Single points in PySCF, in a triple-zeta basis with diffuse functions (quadruple zeta for CCSD(T)), on ωB97X-D3(BJ) structures, with a shared spin–orbit shift and, unless the value is vertical, zero-point energy. A member may never have been made. Each ion has the lowest form that any start reached. Other isomers weren't searched for, and may lie lower. The check that follows covers only the members that are marked as within it. On 23 measured adiabatic ionisation energies of transition metals' compounds (small oxides, carbonyls, Cp compounds and three monofluorides), ωB97M-V is off by a mean of 0.22 eV (2.9%), which passes the limit of 5% that was set beforehand, as do its trends."], "members": [{"member": "VO2F (X = F)", "note": "The double hybrid lies 1.09 eV outside the other functionals' range for this value. Either side may be wrong, as where one determinant describes a species badly. In the reference determinant of CCSD(T), VO2F⁺ is a mixture of spins (⟨S²⟩ is 0.97, against 0.75 for a pure doublet), which makes CCSD(T) and B2GP-PLYP-D3(BJ) less sure.", "ωB97M-V": 11.4, "PBE0-D3(BJ)": 11.25, "r²SCAN-D4": 11.11, "B2GP-PLYP-D3(BJ)": 12.49, "CCSD(T)": 11.55}, {"member": "VO2Cl (X = Cl)", "note": "The double hybrid lies 0.93 eV outside the other functionals' range for this value. Either side may be wrong, as where one determinant describes a species badly. In the reference determinant of CCSD(T), VO2Cl⁺ is a mixture of spins (⟨S²⟩ is 0.93, against 0.75 for a pure doublet), which makes CCSD(T) and B2GP-PLYP-D3(BJ) less sure.", "ωB97M-V": 11.2, "PBE0-D3(BJ)": 11.01, "r²SCAN-D4": 10.87, "B2GP-PLYP-D3(BJ)": 12.13, "CCSD(T)": 11.31}, {"member": "VO2Br (X = Br)", "note": "In the reference determinant of B2GP-PLYP-D3(BJ), VO2Br⁺ is a mixture of spins (⟨S²⟩ is 0.94, against 0.75 for a pure doublet), which makes B2GP-PLYP-D3(BJ) less sure.", "ωB97M-V": 10.67, "PBE0-D3(BJ)": 10.7, "r²SCAN-D4": 10.65, "B2GP-PLYP-D3(BJ)": 10.92, "CCSD(T)": 10.64}, {"member": "VO2(OH) (X = OH, hydroxo)", "note": "The double hybrid lies 0.72 eV outside the other functionals' range for this value. Either side may be wrong, as where one determinant describes a species badly. In the reference determinant of B2GP-PLYP-D3(BJ), VO2(OH)⁺ is a mixture of spins (⟨S²⟩ is 1.07, against 0.75 for a pure doublet), which makes B2GP-PLYP-D3(BJ) less sure.", "ωB97M-V": 10.67, "PBE0-D3(BJ)": 10.53, "r²SCAN-D4": 10.43, "B2GP-PLYP-D3(BJ)": 11.39, "CCSD(T)": 10.77}], "agreement": {"margin": 0.05, "all methods": {"on_each_member's_sign": {"agree": 4, "disagree": 0}, "on_each_pair's_order": {"agree": 5, "disagree": 1}}, "PBE0-D3(BJ) against ωB97M-V": {"on_each_member's_sign": {"agree": 4, "disagree": 0}, "on_each_pair's_order": {"agree": 5, "disagree": 0, "too_close_to_tell": 1}, "mean_difference": -0.113, "mean_absolute_difference_as_percent_of_the_mean_size": 1.2, "mean_absolute_difference_in_changes_between_members_as_percent_of_their_mean_size": 24.6}, "r²SCAN-D4 against ωB97M-V": {"on_each_member's_sign": {"agree": 4, "disagree": 0}, "on_each_pair's_order": {"agree": 5, "disagree": 0, "too_close_to_tell": 1}, "mean_difference": -0.22, "mean_absolute_difference_as_percent_of_the_mean_size": 2.0, "mean_absolute_difference_in_changes_between_members_as_percent_of_their_mean_size": 36.0}, "B2GP-PLYP-D3(BJ) against ωB97M-V": {"on_each_member's_sign": {"agree": 4, "disagree": 0}, "on_each_pair's_order": {"agree": 5, "disagree": 0, "too_close_to_tell": 1}, "mean_difference": 0.748, "mean_absolute_difference_as_percent_of_the_mean_size": 6.8, "mean_absolute_difference_in_changes_between_members_as_percent_of_their_mean_size": 100.4}, "CCSD(T) against ωB97M-V": {"on_each_member's_sign": {"agree": 4, "disagree": 0}, "on_each_pair's_order": {"agree": 5, "disagree": 0, "too_close_to_tell": 1}, "mean_difference": 0.0825, "mean_absolute_difference_as_percent_of_the_mean_size": 0.9, "mean_absolute_difference_in_changes_between_members_as_percent_of_their_mean_size": 20.2}}}, {"quantity": "the adiabatic electron affinity, in eV", "methods_and_checks": ["Single points in PySCF, in a triple-zeta basis with diffuse functions (quadruple zeta for CCSD(T)), on ωB97X-D3(BJ) structures, with a shared spin–orbit shift and, unless the value is vertical, zero-point energy. A member may never have been made. Each ion has the lowest form that any start reached. Other isomers weren't searched for, and may lie lower. The check that follows covers only the members that are marked as within it. On 36 measured adiabatic electron affinities of transition metals' compounds (mostly oxides and carbonyls, with only two halides), ωB97M-V is off by a mean of 0.20 eV (9.8%), which passes the limit of 12% that was set beforehand, as do its trends."], "members": [{"member": "VO2F (X = F)", "ωB97M-V": 2.96, "PBE0-D3(BJ)": 2.88, "r²SCAN-D4": 2.68, "B2GP-PLYP-D3(BJ)": 2.24, "CCSD(T)": 2.67}, {"member": "VO2Cl (X = Cl)", "ωB97M-V": 3.2, "PBE0-D3(BJ)": 3.09, "r²SCAN-D4": 2.88, "B2GP-PLYP-D3(BJ)": 2.41, "CCSD(T)": 2.85}, {"member": "VO2Br (X = Br)", "note": "ωB97M-V is 0.35 eV from CCSD(T) for this value, so the main value is unsure.", "ωB97M-V": 3.25, "PBE0-D3(BJ)": 3.13, "r²SCAN-D4": 2.91, "B2GP-PLYP-D3(BJ)": 2.43, "CCSD(T)": 2.89}, {"member": "VO2(OH) (X = OH, hydroxo)", "ωB97M-V": 2.61, "PBE0-D3(BJ)": 2.51, "r²SCAN-D4": 2.32, "B2GP-PLYP-D3(BJ)": 1.91, "CCSD(T)": 2.34}], "agreement": {"margin": 0.05, "all methods": {"on_each_member's_sign": {"agree": 4, "disagree": 0}, "on_each_pair's_order": {"agree": 5, "disagree": 0, "too_close_to_tell": 1}}, "PBE0-D3(BJ) against ωB97M-V": {"on_each_member's_sign": {"agree": 4, "disagree": 0}, "on_each_pair's_order": {"agree": 5, "disagree": 0, "too_close_to_tell": 1}, "mean_difference": -0.103, "mean_absolute_difference_as_percent_of_the_mean_size": 3.4, "mean_absolute_difference_in_changes_between_members_as_percent_of_their_mean_size": 6.0}, "r²SCAN-D4 against ωB97M-V": {"on_each_member's_sign": {"agree": 4, "disagree": 0}, "on_each_pair's_order": {"agree": 5, "disagree": 0, "too_close_to_tell": 1}, "mean_difference": -0.307, "mean_absolute_difference_as_percent_of_the_mean_size": 10.2, "mean_absolute_difference_in_changes_between_members_as_percent_of_their_mean_size": 9.7}, "B2GP-PLYP-D3(BJ) against ωB97M-V": {"on_each_member's_sign": {"agree": 4, "disagree": 0}, "on_each_pair's_order": {"agree": 5, "disagree": 0, "too_close_to_tell": 1}, "mean_difference": -0.757, "mean_absolute_difference_as_percent_of_the_mean_size": 25.2, "mean_absolute_difference_in_changes_between_members_as_percent_of_their_mean_size": 19.9}, "CCSD(T) against ωB97M-V": {"on_each_member's_sign": {"agree": 4, "disagree": 0}, "on_each_pair's_order": {"agree": 5, "disagree": 0, "too_close_to_tell": 1}, "mean_difference": -0.318, "mean_absolute_difference_as_percent_of_the_mean_size": 10.6, "mean_absolute_difference_in_changes_between_members_as_percent_of_their_mean_size": 15.3}}}, {"quantity": "the peak of the total cross section for ionisation by electrons, in Å²", "methods_and_checks": ["The binary-encounter-Bethe (BEB) model, on PySCF's Hartree–Fock orbitals with its threshold moved to DFT's ionisation energy, or on G₀W₀'s levels from ωB97X-D3(BJ). Both have core potentials beyond Ne. On 1 measured peak cross section of a transition metal's compound, BEB on Hartree–Fock's levels is off by 0.30 Å² (2.0%), but that is too few to judge."], "members": [{"member": "VO2F (X = F)", "BEB on Hartree–Fock's levels": 6.4, "BEB on G₀W₀'s levels": 7.54}, {"member": "VO2Cl (X = Cl)", "BEB on Hartree–Fock's levels": 8.36, "BEB on G₀W₀'s levels": 9.51}, {"member": "VO2Br (X = Br)", "BEB on Hartree–Fock's levels": 9.0, "BEB on G₀W₀'s levels": 10.3}, {"member": "VO2(OH) (X = OH, hydroxo)", "BEB on Hartree–Fock's levels": 7.32, "BEB on G₀W₀'s levels": 8.59}], "agreement": {"BEB on G₀W₀'s levels against BEB on Hartree–Fock's levels": {"on_each_member's_sign": {"agree": 4, "disagree": 0}, "on_each_pair's_order": {"agree": 6, "disagree": 0}, "mean_difference": 1.22, "mean_absolute_difference_as_percent_of_the_mean_size": 15.6, "mean_absolute_difference_in_changes_between_members_as_percent_of_their_mean_size": 6.8}}}, {"quantity": "the mean static electronic polarisability, in Å³", "methods_and_checks": ["ωB97M-V without its VV10 term, in PySCF, with all electrons in x2c-TZVPPall and diffuse functions. The polarisability is the electronic part alone, from the dipole in small static fields. The check that follows covers only the members that are marked as within it. On 16 measured polarisabilities (of hydrides, halides, three metallocenes and OsO4), ωB97M-V is off by a mean of 0.31 Å³ (3.6%), which passes the limit of 6% that was set beforehand, as do its trends."], "members": [{"member": "VO2F (X = F)", "ωB97M-V": 5.18}, {"member": "VO2Cl (X = Cl)", "ωB97M-V": 7.49}, {"member": "VO2Br (X = Br)", "ωB97M-V": 8.7}, {"member": "VO2(OH) (X = OH, hydroxo)", "ωB97M-V": 6.12}]}]}